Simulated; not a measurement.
{"formula": "MnRhZn2", "space_group": "I4/mmm", "property": "relaxed structure and formation energy", "method": {"name": "r²SCAN", "program": "dft", "known_error": "On magnetic metals in our tests, it missed measured formation enthalpies by 0.08 eV per atom and volumes by 2% on average. Its competing phases and elements may have used any of our builds. Put on one zero, their energies agreed within 0.13 meV per atom in nine of ten, but about one magnetic run in fifty ended in another state."}, "notes": ["A learned potential took the relaxation's first steps, and DFT finished it. No distortion of lower symmetry was looked for, except any that an order of spins or orbitals brings, so the crystal may be unstable against one.", "The hull is built from a list of measured and predicted phases of these elements, in the same method. Most of those were relaxed by a learned potential and then loosely by DFT, which in a few left the potential's cell as it was.", "In our tests the cohesive energies of 22 transition metals missed by 0.4 eV per atom on average, and a compound carries its elements' errors in proportion.", "The states at the Fermi level are averaged over about 0.1 eV.", "The formation energy is relative to antiferromagnetic δ-Mn (lower in r²SCAN than its usual form), fcc Rh and hcp Zn.", "r²SCAN can give a metal moments that are too large, or that the real one lacks, and can choose the wrong order."], "values": {"formation_energy_eV_per_atom": -0.398, "energy_above_hull_meV_per_atom": 0, "cohesive_energy_eV_per_atom": 3.3, "band_gap_eV": 0.0, "states_at_fermi_level_per_eV_per_atom": 0.31, "unenhanced_sommerfeld_coefficient_mJ_per_K2_per_mol_of_atoms": 0.72, "density_g_per_cm3": 8.73, "volume_Å3_per_atom": 13.73, "magnetic_order": "ferromagnetic", "kind_of_order_is_decided_in_this_method": true, "net_moment_μB_per_formula_unit": 4.29, "dimensions_of_bonding": 3, "is_polar": false, "nearest_neighbours_Å": {"Mn–Zn": 2.68, "Rh–Zn": 2.68}, "neighbours": {"Mn": "8 Zn at 2.68 Å and 4 Rh at 2.69 Å [cuboctahedron]", "Rh": "8 Zn at 2.68 Å and 4 Mn at 2.69 Å [cuboctahedron]", "Zn": "4 Mn at 2.68 Å, 4 Rh at 2.68 Å and 4 Zn at 2.69 Å [cuboctahedron]"}, "shortest_distances_of_other_pairs_Å": {"Mn–Mn": 3.81, "Rh–Rh": 3.81}, "lowest_mixture_of_other_formulas": [{"formula": "RhZn3", "space_group": "I4/mmm", "share_of_atoms": 0.667, "formation_energy_eV_per_atom": -0.386, "structure_is_from": "Alexandria"}, {"formula": "Mn3Rh", "space_group": "Pm-3m", "share_of_atoms": 0.333, "formation_energy_eV_per_atom": -0.331, "structure_is_from": "the Materials Project"}], "energy_above_that_mixture_meV_per_atom": -30}, "structure": {"cell": {"a": 3.809, "c": 7.57}, "sites": [["Mn", "2a", 0, 0, 0], ["Rh", "2b", 0, 0, 0.5], ["Zn", "4d", 0, 0.5, 0.25]], "relaxed_in": "r²SCAN", "before_relaxation": {"source": "a calculated one from the Alexandria database", "space_group": "I4/mmm", "cell": {"a": 3.845, "c": 7.587}, "sites": [["Mn", "2a", 0, 0, 0], ["Rh", "2b", 0, 0, 0.5], ["Zn", "4d", 0, 0.5, 0.25]]}}, "notes_on_the_results": {"notes": ["Another structure of this formula, one built by analogy with a form of NiRhZn₂, in space group Fm-3m, lies 26 meV per atom above the crystal."]}, "run_times": {"relaxation_and_ground_state": ["The learned potential PET-OMat, first guess at the structure, which DFT may not use (4 atoms): 10 s on 4 vCPUs (Intel Xeon).", "r²SCAN single point, 8 runs (spin-polarised): from 5 s (4 atoms, 147 k-points) to 17 s (8 atoms, 400 k-points, light settings) on 4 vCPUs (Intel Xeon), summing to 82 s.", "r²SCAN single point, 5 runs (spin-polarised): from 10 s (8 atoms, 500 k-points, light settings) to 16 s (16 atoms, 256 k-points, light settings) on 16 vCPUs (AMD EPYC), summing to 62 s.", "r²SCAN relaxation (4 atoms, 800 k-points, spin-polarised, 6 steps): 18 s on 4 vCPUs (Intel Xeon).", "r²SCAN relaxation, 5 runs (spin-polarised): from 13 s (8 atoms, 400 k-points, 5 steps) to 25 s (8 atoms, 882 k-points, 4 steps) on 16 vCPUs, summing to 99 s.", "r²SCAN single point with band energies (4 atoms, 3,888 k-points, bands at 301 k-points, spin-polarised): 7 s on 16 vCPUs (AMD EPYC).", "Together these used 52 vCPU-minutes."]}}